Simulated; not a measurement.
{"formula": "Ba4SnTe5", "space_group": "I4/mmm", "property": "Mössbauer parameters", "of": {"nucleus": "119Sn"}, "method": {"name": "r²SCAN+rVV10", "program": "dft", "known_error": "In our tests its isomer shifts missed 27 measured ones by 0.12 mm/s on average, and its splittings were typically a quarter off, and too large for tin(II)."}, "notes": ["The parameters are for atoms at rest. Velocities are for the γ ray of 23.87 keV. The splitting has the sign of eQVzz, for the excited level's tabulated quadrupole moment Q of −132 mb (Stone, IAEA, INDC(NDS)-0833, 2021).", "The isomer shift is against CaSnO₃ or SnO₂, from the density at the nucleus by a straight line that is fitted to the measured shifts of 27 sites. How well it ranks similar crystals hasn't been tested.", "Spin–orbit coupling is left out, which can move the gradients at and beside Sn and Te. In our tests it moved some heavy elements' by next to nothing, and Bi's in Bi₂Se₃ by over half.", "The remaining notes are on the crystal's structure and ground state.", "Without spin–orbit coupling, a narrow gap in r²SCAN+rVV10 of a compound of Sb, Te, Hg or Tl can be too wide as well as too narrow.", "With spin–orbit coupling a gap in r²SCAN+rVV10 is usually too narrow, so it needn't be nearer the real one than the gap without."], "values": {"sites": {"Sn": {"isomer_shift_mm_per_s": 3.73, "quadrupole_splitting_mm_per_s": 0.29, "Vzz_1e21_V_per_m2": -3.54, "asymmetry": 0, "Vzz_axis": "along c (towards a neighbouring Te)"}}}, "structure": {"cell": {"a": 4.884, "c": 34.498}, "sites": [["Ba", "4e", 0, 0, 0.1985], ["Ba", "4e", 0, 0, 0.4023], ["Sn", "2a", 0, 0, 0], ["Te", "2b", 0, 0, 0.5], ["Te", "4e", 0, 0, 0.0953], ["Te", "4e", 0, 0, 0.3003]], "relaxed_in": "r²SCAN+rVV10", "starting_structure": "a calculated one from the Alexandria database"}, "ground_state": {"method": "r²SCAN+rVV10", "program": "dft", "energy_above_hull_meV_per_atom": 48, "magnetic_order": "none"}, "notes_on_the_results": {"notes": ["By Löwdin's projections, Sn's valence shell holds 1.94 s and 1.72 p electrons, of which the p orbital along the axis of Vzz holds 0.59 electrons, and the two across it 0.56 each on average. These counts move charge from anions to cations, so they compare only between sites with like neighbours, and to about 0.03 electron. In our tests an imbalance of under 0.2 electron followed the gradient poorly. In a few test crystals an s electron was worth about +3.6 mm/s of shift, and a p electron −0.4.", "The remaining notes are on the crystal's structure and ground state.", "Another structure of this formula, one from Alexandria in space group I4, lies 14 meV per atom below the crystal."]}, "run_times": {"this_property": ["r²SCAN+rVV10 single point with electric field gradients (10 atoms, 128 k-points): 23 s on 4 vCPUs (AMD EPYC).", "r²SCAN+rVV10 single point (10 atoms, 128 k-points): 33 s on 4 vCPUs (AMD EPYC).", "Together these used 3.7 vCPU-minutes."]}}